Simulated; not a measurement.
{"formula": "YB2", "space_group": "P6/mmm", "property": "relaxed structure and ground state", "method": {"name": "RPBE", "program": "dft", "in_general": "The crystal is relaxed with density functional theory in a plane-wave PAW code, using RPBE, a GGA functional, with spin. DFT starts from a learned potential's guess (PET-MAD or PET-OMat) where that lies near the starting structure, and from the starting structure too where the guess goes far. A few collinear magnetic orders are tried wherever a moment survives, and the relaxation keeps the starting symmetry unless such an order lowers it. All this is at 0 K, for perfectly ordered crystals, without zero-point energy, spin–orbit coupling, a Hubbard U or long-range dispersion forces."}, "values": {"volume_Å3_per_atom": 12.32, "density_g_per_cm3": 4.96, "formation_energy_eV_per_atom": -0.558, "band_gap_eV": 0.0, "magnetic_order": "none"}, "structure": {"cell": {"a": 3.315, "c": 3.884}, "sites": [["Y", "1a", 0, 0, 0], ["B", "2d", "1/3", "2/3", 0.5]], "relaxed_in": "RPBE", "starting_structure": "a measured one from the Crystallography Open Database", "before_relaxation": {"space_group": "P6/mmm", "cell": {"a": 3.304, "c": 3.846}, "sites": [["Y", "1a", 0, 0, 0], ["B", "2d", "1/3", "2/3", 0.5]]}}, "measured": ["Measured at an unlisted temperature: a = 3.304 Å and c = 3.846 Å (High Temperatures-High Pressures 22, 453, 1990; COD 1510853). The relaxed volume is 1.7% larger."], "notes_on_the_results": {"notes": ["Relaxed YB₂: space group P6/mmm, 3 atoms in the primitive cell, 12.32 Å³ per atom, 4.96 g/cm³", "Neighbours: Y has 12 B at 2.73 Å and 6 Y at 3.32 Å. B has 3 B at 1.91 Å and 6 Y at 2.73 Å.", "Formation energy: −0.558 eV per atom, from hcp Y (space group P6_3/mmc) and α-rhombohedral B (space group R-3m).", "Magnetism: no moments. No lower state came from starting with parallel spins.", "Band gap (RPBE): none, so it is a metal. The density of states at the Fermi level, averaged over about 0.1 eV, is 0.32 per eV per atom."]}, "run_times": {"this_calculation": ["RPBE single point, 4 runs (3 atoms): from 2 s (1,089 k-points, light settings) to 3 s (1,089 k-points, spin-polarised, light settings) on 4 vCPUs (AMD EPYC), summing to 11 s.", "RPBE relaxation, 2 runs (3 atoms): 3 s (1,210 k-points, 5 steps) and 6 s (6,800 k-points, 4 steps) on 4 vCPUs (AMD EPYC).", "RPBE single point with band energies (3 atoms, 1,440 k-points, bands at 414 k-points): 5 s on 4 vCPUs (Intel Xeon).", "Together these used 1.7 vCPU-minutes."]}}